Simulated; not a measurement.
{"formula": "Cs2RbNbTe4", "space_group": "I-42m", "property": "spin–orbit splittings at the band edges", "method": {"name": "r²SCAN with spin–orbit coupling", "program": "dft", "known_error": "In our tests on 11 semiconductors with no atom heavier than tellurium, r²SCAN's split-off energies were typically 5% under the measured ones (in Carrier and Wei, arXiv:cond-mat/0403409), while its gaps are usually too narrow, and its spin splittings have had only one test against measurement (Sakano et al., arXiv:1205.3005)."}, "notes": ["The bands, and so the gap, were made self-consistent with spin–orbit coupling, with no atom moved.", "Coordinates of k are in the reciprocal axes of the conventional cell.", "The remaining notes are on the crystal's structure and ground state.", "The gap in r²SCAN+rVV10 is typically 20 to 30% too narrow, by our tests.", "With spin–orbit coupling a gap in r²SCAN+rVV10 is usually too narrow, so it needn't be nearer the real one than the gap without."], "values": {"r²SCAN_gap_without_the_coupling_eV": 1.45, "r²SCAN_gap_with_the_coupling_eV": 1.31, "valence_top_at": "zone-boundary point k = (1, 0, 0)", "conduction_bottom_at": "zone-boundary point k = (1, 0, 0)", "valence_split_off_energy_eV": 0.39, "valence_spin_splitting_meV": 0, "valence_spin_splitting_coefficient_α_eV_Å": 0.1, "conduction_spin_splitting_meV": 0, "conduction_spin_splitting_coefficient_α_eV_Å": 0.06}, "structure": {"cell": {"a": 9.099, "c": 8.702}, "sites": [["Cs", "4c", 0, 0.5, 0], ["Rb", "2a", 0, 0, 0], ["Nb", "2b", 0, 0, 0.5], ["Te", "8i", 0.1669, 0.1669, 0.3256]], "relaxed_in": "r²SCAN+rVV10", "starting_structure": "a calculated one from the Open Quantum Materials Database"}, "ground_state": {"method": "r²SCAN+rVV10", "program": "dft", "energy_above_hull_meV_per_atom": 55, "magnetic_order": "none"}, "notes_on_the_results": {"notes": ["Without the coupling, the valence edge at the zone-boundary point k = (1, 0, 0) has three levels within 79 meV. With it, the second pair of levels there lies 37 meV lower than the first, and the third 417 meV lower. That fits one threefold level which the crystal field has split, with a split-off energy of 393 meV, though the levels' orbitals weren't examined.", "Without the coupling, the conduction edge isn't a threefold level that lies clear of the other bands, so it gets no split-off energy.", "Spins at the valence edge: the band's two branches lie within 1 meV of each other. Near the zone-boundary point k = (1, 0, 0) they part by 2αk, with a linear coefficient α of 0.10 eV Å across [0 0 1] and next to nothing along it. The two branches carry next to no spin. What they have is about 2% of a full spin, and its share on one axis, 50%, doesn't count.", "Spins at the conduction edge: the band's two branches lie within 1 meV of each other. Near the zone-boundary point k = (1, 0, 0) they part by 2αk, with a linear coefficient α of 0.06 eV Å across [0 0 1] and next to nothing along it. The spins turn the opposite way to k as k goes round the point, in Dresselhaus's pattern. Their component along any one axis makes up at most 50% of their squared length, with each direction of k weighted by its splitting squared. Rashba's pattern makes up 0% of the spins' squared length, with the same weights."]}, "run_times": {"this_property": ["r²SCAN single point, 2 runs (8 atoms): 9 s (3×3×3 k-mesh) and 16 s (5×5×5 k-mesh) on 4 vCPUs (AMD EPYC).", "r²SCAN single point with band energies, 2 runs (8 atoms, 3×3×3 k-mesh): 9 s (bands at 3 k-points) and 23 s (bands at 38 k-points) on 4 vCPUs (AMD EPYC).", "r²SCAN+SOC single point with band energies (8 atoms, 3×3×3 k-mesh, with a search for the band edges over many further k-points): 30 s on 16 vCPUs (AMD EPYC).", "Together these used 12 vCPU-minutes."]}}